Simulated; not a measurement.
{"formula": "RhAgSn4", "space_group": "I4/mcm", "property": "relaxed structure and formation energy", "method": {"name": "r²SCAN", "program": "dft", "known_error": "On alloys and other crystals with few anions or none in our tests, it missed measured formation enthalpies by 0.05 eV per atom and volumes by 1.5% on average. Its competing phases and elements may have used any of our builds. Put on one zero, their energies agreed within 0.13 meV per atom in nine of ten, but about one magnetic run in fifty ended in another state."}, "notes": ["A learned potential took the relaxation's first steps, and DFT finished it. No distortion of lower symmetry was looked for, except any that an order of spins or orbitals brings, so the crystal may be unstable against one.", "The values with spin–orbit coupling rest on a further run, with no atom moved. All the others leave it out.", "The hull is built from a list of measured and predicted phases of these elements, in the same method. Most of those were relaxed by a learned potential and then loosely by DFT, which in a few left the potential's cell as it was.", "In our tests the cohesive energies of 22 transition metals missed by 0.4 eV per atom on average, and a compound carries its elements' errors in proportion.", "The states at the Fermi level are averaged over about 0.1 eV.", "The formation energy is relative to fcc Rh, fcc Ag and grey Sn.", "Our list of phases has no other structure of this formula, so none was compared.", "r²SCAN puts grey tin, the reference for Sn, about 0.1 eV per atom too far below white tin, the metal (against the real difference in Mehl et al., arXiv:2010.07168). So a metal's formation energy can be about 0.1 eV too high for each Sn atom, as our fit to measured intermetallics also finds, with a wide scatter. That changes its energy above the hull only where elemental Sn is a competing phase."], "structure": {"cell": {"a": 6.712, "c": 11.57}, "sites": [["Rh", "4a", 0, 0, 0.25], ["Ag", "4c", 0, 0, 0], ["Sn", "16l", 0.1575, 0.6575, 0.1384]], "relaxed_in": "r²SCAN", "before_relaxation": {"source": "a calculated one, made by putting other elements into a structure from the Materials Project or the Crystallography Open Database and relaxing it with the learned potential PET-OMat", "space_group": "I4/mcm", "cell": {"a": 6.784, "c": 11.674}, "sites": [["Rh", "4a", 0, 0, 0.25], ["Ag", "4c", 0, 0, 0], ["Sn", "16l", 0.1572, 0.6572, 0.1377]]}}, "values": {"formation_energy_eV_per_atom": -0.129, "energy_above_hull_meV_per_atom": 75, "cohesive_energy_eV_per_atom": 3.69, "band_gap_eV": 0.0, "states_at_fermi_level_per_eV_per_atom": 0.31, "unenhanced_sommerfeld_coefficient_mJ_per_K2_per_mol_of_atoms": 0.72, "density_g_per_cm3": 8.74, "volume_Å3_per_atom": 21.72, "magnetic_order": "none", "formation_energy_with_spin_orbit_eV_per_atom": -0.124, "band_gap_with_spin_orbit_eV": 0.0, "states_at_fermi_level_with_spin_orbit_per_eV_per_atom": 0.31, "dimensions_of_bonding": 3, "is_polar": false, "nearest_neighbours_Å": {"Rh–Sn": 2.84, "Rh–Ag": 2.89}, "neighbours": {"Rh": "8 Sn at 2.84 Å and 2 Ag at 2.89 Å", "Ag": "2 Rh at 2.89 Å and 8 Sn at 2.99 Å", "Sn": "2 Rh at 2.84 Å, 5 Sn at 2.99 to 3.34 Å and 2 Ag at 2.99 Å"}, "lowest_mixture_of_other_formulas": [{"formula": "RhSn2", "space_group": "Fm-3m", "share_of_atoms": 0.5, "formation_energy_eV_per_atom": -0.407, "structure_is_by_analogy": true}, {"formula": "Sn", "share_of_atoms": 0.333}, {"formula": "Ag", "share_of_atoms": 0.167}], "energy_above_that_mixture_meV_per_atom": 75}, "notes_on_the_results": {"notes": ["No lower state came from starting with parallel or opposed spins."]}, "run_times": {"relaxation_and_ground_state": ["r²SCAN single point, 8 runs (12 atoms): from 9 s (147 k-points, light settings) to 21 s (147 k-points, spin-polarised, light settings) on 4 vCPUs (AMD EPYC), summing to 2.0 min.", "r²SCAN single point, 4 runs (24 atoms, 64 k-points, spin-polarised, light settings): 16 to 23 s each on 16 vCPUs (AMD EPYC), summing to 77 s.", "r²SCAN relaxation, 2 runs (12 atoms): 10 s (144 k-points, 4 steps) and 21 s (432 k-points, 5 steps) on 16 vCPUs.", "r²SCAN single point with band energies, 2 runs (12 atoms, 200 k-points): 10 s (bands at 90 k-points) and 31 s (bands at 308 k-points) on 16 vCPUs (AMD EPYC).", "r²SCAN single point with band energies, 2 runs (12 atoms, 200 k-points): 16 s (bands at 15 k-points) and 17 s (bands at 23 k-points) on 4 vCPUs (AMD EPYC).", "r²SCAN single point with density of states (12 atoms, 75 k-points, 600-point k-mesh for the density of states): 14 s on 4 vCPUs (AMD EPYC).", "r²SCAN+SOC single point with density of states (12 atoms, 75 k-points, 600-point k-mesh for the density of states): 27 s on 16 vCPUs (AMD EPYC).", "Together these used 58 vCPU-minutes."]}}